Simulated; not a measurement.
{"formula": "FrKTl2Cl8", "space_group": "I-4", "property": "spin–orbit splittings at the band edges", "method": {"name": "r²SCAN with spin–orbit coupling", "program": "dft", "known_error": "In our tests on 11 semiconductors with no atom heavier than tellurium, r²SCAN's split-off energies were typically 5% under the measured ones (in Carrier and Wei, arXiv:cond-mat/0403409), while its gaps are usually too narrow, and its spin splittings have had only one test against measurement (Sakano et al., arXiv:1205.3005)."}, "notes": ["The bands, and so the gap, were made self-consistent with spin–orbit coupling, with no atom moved.", "Coordinates of k are in the reciprocal axes of the conventional cell.", "The remaining notes are on the crystal's structure and ground state.", "Nearly all the compounds of Fr from which the hull is built are copies of like elements' compounds, so a missing competing phase is likelier than usual.", "The gap of a halide in r²SCAN+rVV10 is typically 25 to 35% too narrow, by our tests."], "caution": "Some of these results are doubtful; see the notes after them.", "values": {"r²SCAN_gap_without_the_coupling_eV": 2.88, "r²SCAN_gap_with_the_coupling_eV": 2.83, "valence_top_at": "near k = (0.33, 0.08, 0)", "conduction_bottom_at": "Γ", "valence_spin_splitting_meV": 70, "conduction_spin_splitting_meV": 0, "conduction_spin_splitting_coefficient_α_eV_Å": "under 0.05"}, "structure": {"cell": {"a": 7.186, "c": 15.408}, "sites": [["Fr", "2a", 0, 0, 0], ["K", "2c", 0, 0.5, 0.25], ["Tl", "2b", 0, 0, 0.5], ["Tl", "2d", 0, 0.5, 0.75], ["Cl", "8g", 0.1504, 0.2359, 0.4081], ["Cl", "8g", 0.1823, 0.7287, 0.8325]], "relaxed_in": "r²SCAN+rVV10", "starting_structure": "a guess, made by putting other elements into another crystal's structure, with its cell estimated from like compounds, by learned potentials and a fit to DFT's volumes"}, "ground_state": {"method": "r²SCAN+rVV10", "program": "dft", "energy_above_hull_meV_per_atom": 40, "magnetic_order": "none"}, "notes_on_the_results": {"notes": ["Without the coupling, the valence edge at Γ has three levels within 6.2 meV. With it, the second pair of levels there lies 4.1 meV lower than the first, and the third 117 meV lower. The closest fit to one threefold level has a split-off energy of 115 meV. That doesn't count as a value, since without the coupling another level lies only 157 meV beyond them, and may be among those pairs.", "Without the coupling, the conduction edge isn't a threefold level that lies clear of the other bands, so it gets no split-off energy.", "Spins at the valence edge: the band's two branches lie 70 meV apart. The edge is a valley away from the k-points at which time reversal makes them meet, so it has no linear coefficient. Of such points the band comes nearest to the edge at Γ, 7.8 meV lower, near which its branches part by 2αk, with α of 0.11 eV Å across [0 0 1] and next to nothing along it.", "Spins at the conduction edge: the band's two branches lie within 1 meV of each other. Near Γ they have no splitting that is linear in k, or one with a coefficient under 0.05 eV Å. The fit gives about 0.005, which is too small to be resolved here."]}, "run_times": {"this_property": ["r²SCAN single point, 2 runs (12 atoms): 27 s (32 k-points) and 57 s (128 k-points) on 4 vCPUs (Intel Xeon).", "r²SCAN single point with band energies, 2 runs (12 atoms, 32 k-points): 31 s (bands at 3 k-points) and 61 s (bands at 24 k-points) on 4 vCPUs (Intel Xeon).", "r²SCAN+SOC single point with band energies (12 atoms, 32 k-points, with a search for the band edges over many further k-points): 7.5 min on 16 vCPUs (Intel Xeon).", "Together these used 2.2 vCPU-hours."]}}